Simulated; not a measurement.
{"formula": "MgZn2N2", "space_group": "P-3m1", "property": "quasiparticle band gap", "method": {"name": "G₀W₀ from r²SCAN with the DFT code's correction for the incomplete basis and the self-energy's off-diagonal terms, without phonons or spin–orbit coupling, but for the values that name the coupling", "program": "The DFT code, with the basis correction and the off-diagonal terms from", "known_error": "In our tests on 8 compounds of Zn, G₀W₀ from r²SCAN with the basis correction and the self-energy's diagonal alone missed 4 measured band gaps by 0.3 eV on average (by 11% in the median) and by 0.6 at worst, and was too wide in 3 and too narrow in 1. It lay from 0.13 eV below to 1.20 eV above the 4 measured optical gaps, which excitons can lower, and differed from them by 18% in the median. Spin–orbit coupling was included in those tests. This record also has the off-diagonal terms, which usually narrow the gaps of Zn's oxides. With them and with spin–orbit coupling, in 3 compounds of Zn, G₀W₀ from r²SCAN missed 3 measured band gaps by 0.2 eV on average (by 9% in the median) and by 0.3 at worst, and was too wide in 2 and too narrow in 1."}, "notes": ["For the gap with spin–orbit coupling, each band edge is moved as the coupling moves it in r²SCAN.", "Excitons absorb light below this gap: by some tens of meV in a covalent semiconductor, by up to several tenths of an eV in an oxide, and by 1 to 4 eV where molecular ions or separate groups, such as NO₂⁻ or VO₄³⁻, hold them."], "values": {"band_gap_eV": 1.65, "gap_type": "direct", "valence_top_at": "Γ", "conduction_bottom_at": "Γ", "least_direct_gap_eV": 1.65, "numerical_error_eV": 0.25, "quasiparticle_weight_at_valence_top": 0.75, "quasiparticle_weight_at_conduction_bottom": 0.79, "gap_between_the_same_states_in_r²SCAN_eV": 0.69, "gap_between_the_same_states_with_bare_exchange_eV": 7.8, "band_gap_with_spin_orbit_eV": 1.64, "least_direct_gap_with_spin_orbit_eV": 1.64}, "structure": {"cell": {"a": 3.309, "c": 5.73}, "sites": [["Mg", "1a", 0, 0, 0], ["Zn", "2d", "1/3", "2/3", 0.3476], ["N", "2d", "1/3", "2/3", 0.7665]], "relaxed_in": "r²SCAN", "starting_structure": "a calculated one from the Alexandria database"}, "ground_state": {"method": "r²SCAN", "program": "dft", "energy_above_hull_meV_per_atom": 30, "band_gap_eV": 0.69, "magnetic_order": "none"}, "notes_on_the_results": {"notes": ["On 576 k-points, with the screening and the empty bands cut off at 100 eV, G₀W₀'s gap is an unconverged 1.34 eV between the two states that form the edges with the basis correction, but before the bands mix. Extrapolating the mesh, from 243 and 576 points, changes that by +0.04 eV. The DFT code's own correction for the incomplete basis, taken from two further runs on that finer mesh, one without it and one with it and with the program's own choice of bands and screening cutoff, changes it by +0.33 eV. The self-energy's off-diagonal terms, which let the bands mix, are from one more run on that mesh, and change the gap by −0.05 eV. The numerical error is about ±0.25 eV, mostly from the basis. The basis's share of that error isn't measured for this crystal, but is taken as 40% of the correction, and at least 0.25 eV. That of the mixing isn't estimated, and is left out.", "Where r²SCAN mixes Zn's filled 3d levels into the valence top, the off-diagonal terms can undo part of that and raise the top, though no second code has checked by how much.", "The weights Z, the gaps between the same states and any remark on the bands' order are for the states before they mix.", "The compact d levels of Zn converge very slowly with the basis in GW, so where they form a band edge, the gap rests on the DFT code's correction for that basis, and may be off by a few tenths of an eV. Its accuracy isn't established for Zn, where the error may be larger.", "Spin–orbit coupling changes r²SCAN's gap by under 0.02 eV.", "The quasiparticle equation is linearised, but for the off-diagonal terms' effect, which is the difference between its roots with and without them. The weights Z are from the runs without the basis correction.", "The DFT code gives the quasiparticle levels and their correction for the basis, and our own scripts extrapolate them in k-points and interpolate them onto a denser mesh of k-points."]}, "run_times": {"this_property": ["G₀W₀@r²SCAN quasiparticle energies with their ground state, 2 runs (5 atoms, 145 bands, 100 eV screening cutoff): 20 s (144 k-points) and 32 s (243 k-points) on 4 vCPUs (Intel Xeon).", "G₀W₀@r²SCAN quasiparticle energies with their ground state (5 atoms, 576 k-points, 145 bands, 100 eV screening cutoff): 24 s on 16 vCPUs (AMD EPYC).", "r²SCAN single point with band energies, 2 runs (5 atoms, 450 k-points): 3 s (bands at 48 k-points) and 5 s (bands at 52 k-points) on 4 vCPUs (Intel Xeon).", "G₀W₀@r²SCAN quasiparticle energies without the basis correction, with their ground state (5 atoms, 576 k-points, 145 bands, 100 eV screening cutoff): 96 s on 4 vCPUs (Intel Xeon).", "G₀W₀@r²SCAN quasiparticle energies with the basis correction, with their ground state (5 atoms, 576 k-points, 107 bands, 100 eV screening cutoff): 87 s on 4 vCPUs (Intel Xeon).", "G₀W₀@r²SCAN quasiparticle energies with the basis correction and off-diagonal terms, with their ground state (5 atoms, 576 k-points, 107 bands, 100 eV screening cutoff): 5.2 min on 4 vCPUs (Intel Xeon).", "r²SCAN+SOC single point with band energies (5 atoms, 320 k-points, with a search for the band edges over many further k-points): 9 s on 4 vCPUs (Intel Xeon 6975P-C).", "Together these used 44 vCPU-minutes."]}}